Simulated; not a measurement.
{"formula": "Ag2AuZnGa", "space_group": "P2_1/m", "property": "electric field gradients and quadrupole couplings", "method": {"name": "r²SCAN", "program": "dft", "known_error": "These runs use's own PAW data, which differ from the ground state's."}, "notes": ["The gradients are for atoms at rest. Vzz is the tensor's principal value of largest size. A coupling is the size of eQVzz/h, for the isotope's tabulated quadrupole moment Q (Stone, IAEA, INDC(NDS)-0833, 2021). A site's number counts its element's sites in the structure's order.", "Spin–orbit coupling is left out, which can move the gradients at and beside Au. In our tests it moved some heavy elements' by next to nothing, and Bi's in Bi₂Se₃ by over half."], "caution": "Some of these results are doubtful; see the notes after them.", "values": {"sites": {"Ag1": {"Vzz_1e21_V_per_m2": -0.98, "asymmetry": 0.42}, "Ag2": {"Vzz_1e21_V_per_m2": -3.58, "asymmetry": 0.03}, "Au": {"Vzz_1e21_V_per_m2": -3.1, "asymmetry": 0.53, "Vzz_axis": "towards a neighbouring Ag", "isotope": "197Au", "quadrupole_coupling_size_MHz": 41.0, "highest_NQR_line_MHz": 21.4}, "Zn": {"Vzz_1e21_V_per_m2": 1.64, "asymmetry": 0.78, "isotope": "67Zn", "quadrupole_coupling_size_MHz": 4.83, "highest_NQR_line_MHz": 1.32}, "Ga": {"Vzz_1e21_V_per_m2": 1.36, "asymmetry": 0.52, "isotope": "69Ga", "quadrupole_coupling_size_MHz": 5.63, "highest_NQR_line_MHz": 2.94}}}, "structure": {"cell": {"a": 4.965, "b": 4.601, "c": 7.563, "beta": 108.24}, "sites": [["Ag", "2e", 0.1688, 0.25, 0.496], ["Ag", "2e", 0.7455, 0.25, 0.6993], ["Au", "2e", 0.3384, 0.25, 0.9017], ["Zn", "2e", 0.575, 0.25, 0.3001], ["Ga", "2e", 0.9642, 0.25, 0.107]], "relaxed_in": "r²SCAN", "starting_structure": "a calculated one from the Alexandria database"}, "ground_state": {"method": "r²SCAN", "program": "dft", "energy_above_hull_meV_per_atom": 72, "magnetic_order": "none"}, "notes_on_the_results": {"notes": ["At Au, a coarser mesh of k-points changes the gradient by 8%.", "By Löwdin's projections in the DFT code, Au's d orbitals hold 9.69 electrons, and dxy + dx²−y² − (dxz + dyz)/2 − dz² is +0.02, with z along the axis of Vzz. These counts move charge from anions to cations, so they compare only between sites with like neighbours, and to about 0.03 electron. A positive imbalance makes Vzz more positive, but uneven p orbitals, which aren't counted, often outweigh it.", "The gradient at Au is less sure than the known error says. Those of linear gold(I) were 11 to 38% too small, and those of square-planar gold(III) up to 1.9 mm/s off, most of all where the measured one is near zero.", "At Ag1, Ag2, Zn and Ga, a coarser mesh of k-points may change the gradient by up to a quarter, or by 0.04 × 10²¹ V/m² where it is small."]}, "run_times": {"this_property": ["r²SCAN single point with electric field gradients (10 atoms, 2,448 k-points): 42 s on 16 vCPUs (Intel Xeon).", "r²SCAN single point with electric field gradients on a coarser k-mesh as a check (10 atoms, 1,078 k-points): 72 s on 4 vCPUs (Intel Xeon).", "r²SCAN single point (10 atoms, 560 k-points): 27 s on 16 vCPUs (Intel Xeon).", "Together these used 23 vCPU-minutes."]}}